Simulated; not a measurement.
{"formula": "CaTa4O11", "space_group": "P6_322", "property": "the electronic and static permittivities, Born charges and optical vibrations at Γ", "method": {"name": "the dielectric response, starting from the crystal as relaxed in PBE0", "program": "our DFT code", "run_in": "PBE0", "as_run": ["Our DFT code calculated the response to a field and the vibrations at Γ by perturbation theory in PBE0, for the relaxed crystal. The force constants come from a coarser k-mesh than usual, and are corrected by the change that r²SCAN shows between the two."], "by_quantity": ["birefringence: PBE0, of the electrons alone, at long wavelengths; in size", "refractive index: PBE0, of the electrons alone, at long wavelengths"], "in_general": "Perturbation theory gives the electronic permittivity and, except in most magnets, the Born charges. Where it can't take the ground state's functional, another stands in. Harmonic vibrations give the ions' part. Against measurements, r²SCAN's electronic permittivity was typically 5% off (HSE06's 2%), at worst 31% high or 66% low, and the top frequency 3%. Across 120 crystals, r²SCAN's static permittivity was typically 4% off below 20, and 21% above. Our DFT code gives the electrons' response and force constants. A repeat uses VASP. Our own scripts take slopes where runs give only forces or Berry phases, impose symmetry and sum rules, find the modes, and apply Gonze and Lee's formulas."}, "notes": ["Our DFT code calculated the response to a field and the vibrations at Γ by perturbation theory in PBE0, for the relaxed crystal. The force constants come from a coarser k-mesh than usual, and are corrected by the change that r²SCAN shows between the two."], "structure": {"cell": {"a": 6.213, "c": 12.27}, "sites": [["Ca", "2c", "1/3", "2/3", 0.25], ["Ta", "2d", "1/3", "2/3", 0.75], ["Ta", "6g", 0.6415, 0, 0], ["O", "4f", "1/3", "2/3", 0.0339], ["O", "6g", 0.2459, 0, 0], ["O", "12i", 0.0547, 0.4348, 0.6556]], "relaxed_in": "PBE0", "starting_structure": "a measured one from the Crystallography Open Database"}, "values": {"electronic_permittivity": 4.34, "static_permittivity": 36.5, "refractive_index": 2.083, "birefringence": 0.053, "lowest_optical_vibration_at_Γ_in_cm⁻¹": 64, "highest_vibration_at_Γ_without_the_longitudinal_shift_in_cm⁻¹": 918, "highest_vibration_at_Γ_with_the_longitudinal_shift_in_cm⁻¹": 920}, "notes_on_the_results": {"notes": ["Electronic permittivity ε∞, with the ions held: 4.26 in the plane of a and b and 4.49 along c, with a mean of 4.34. Well below the gap and above the vibrations, the mean gives a refractive index of 2.083, and the birefringence is 0.053, with the higher index for a field along c.", "Born charges in e, as means over directions: Ca +2.51, Ta1 +7.38 (principal values +6.18, +6.18 and +9.79), Ta2 +6.98 (principal values +6.07, +6.68 and +8.21), O1 −2.70 (principal values −3.31, −3.31 and −1.47), O2 −2.83 (principal values −5.36, −2.17 and −0.98), O3 −2.82 (principal values −5.48, −1.94 and −1.05).", "Static permittivity, with the ions free and the cell held: 30.7 in the plane of a and b and 48.0 along c, with a mean of 36.5. Of the 32.2 that the ions add to the mean, 6.53 comes from the vibration at 173 cm⁻¹ (kinetic energy 47% Ca, 38% O and 15% Ta), 6.19 from that at 117 cm⁻¹ (59% Ta, 24% Ca and 18% O) and 3.78 from that at 279 cm⁻¹ (66% O and 34% Ta). The polar vibrations' mean frequency, weighted by what each adds and taken over inverse squares, is 168 cm⁻¹.", "Optical vibrations at Γ, without the longitudinal shift, run from 64 to 918 cm⁻¹, and number 93. The lowest one's kinetic energy is 90% Ta, and the highest one's 100% O. With the field that a long polar wave brings, the highest frequency in any direction is 920 cm⁻¹."]}, "run_times": {"this_calculation": ["Our DFT code, PBE0 DFPT Γ-point phonons with their ground state (32 atoms, 18 k-points): 32 min on 32 vCPUs (Intel Xeon).", "Our DFT code, r²SCAN DFPT Γ-point phonons with their ground state, 2 runs (32 atoms): 33 s (18 k-points) and 80 s (32 k-points) on 16 vCPUs (AMD EPYC).", "Our DFT code, PBE0 single point (32 atoms, 18 k-points): 26 s on 16 vCPUs (AMD EPYC).", "Our DFT code, PBE0 DFPT permittivity and Born charges with their ground state (32 atoms, 18 k-points): 4.3 min on 32 vCPUs (AMD EPYC).", "Together these used 20 vCPU-hours."]}}